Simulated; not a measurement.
{"formula": "MnPtGeO6", "space_group": "P-31c", "property": "relaxed structure and formation energy", "method": {"name": "r²SCAN+U (U = 1.7 eV on Mn)", "program": "dft", "known_error": "On oxides and halides with a U in our tests, it missed measured formation enthalpies by 0.03 eV per atom and volumes by 1% on average. Its competing phases and elements may have used any of our builds. Put on one zero, their energies agreed within 0.13 meV per atom in nine of ten, but about one magnetic run in fifty ended in another state."}, "notes": ["A learned potential took the relaxation's first steps, and DFT finished it. No distortion of lower symmetry was looked for, except any that an order of spins or orbitals brings, so the crystal may be unstable against one.", "The values with spin–orbit coupling rest on a further run, with no atom moved and the spins started along c. All the others leave it out.", "The hull is built from a list of measured and predicted phases of these elements, in the same method. Most of those were relaxed by a learned potential and then loosely by DFT, which in a few left the potential's cell as it was.", "The energies of the metals with a U, and of O₂, F₂ and Cl₂, each have a shift that is fitted to measured formation enthalpies.", "Our list of phases has no other structure of this formula, so none was compared.", "In our tests on oxides, the gap in r²SCAN with a U missed measured ones by 0.5 eV on average, and was about as often too wide as too narrow.", "r²SCAN+U can choose the wrong magnetic order, or give one to a crystal that really has none."], "caution": "Some of these results are doubtful; see the notes after them.", "values": {"formation_energy_eV_per_atom": -1.375, "energy_above_hull_meV_per_atom": 117, "band_gap_eV": 0.06, "gap_is_direct": false, "least_direct_gap_eV": 0.1, "density_g_per_cm3": 7.97, "volume_Å3_per_atom": 9.69, "magnetic_order": "ferromagnetic", "kind_of_order_is_decided_in_this_method": false, "net_moment_μB_per_formula_unit": 3.0, "formation_energy_with_spin_orbit_eV_per_atom": -1.385, "band_gap_with_spin_orbit_eV": 0.08, "dimensions_of_bonding": 3, "is_polar": false, "nearest_neighbours_Å": {"Ge–O": 1.89, "Mn–O": 1.95, "Pt–O": 1.99}, "neighbours": {"Mn": "6 O at 1.95 Å [MnO₆ octahedron, angles 86 to 94°]", "Pt": "6 O at 1.99 Å [PtO₆ octahedron, angles 83 to 95°]", "Ge": "6 O at 1.89 Å [GeO₆ octahedron]", "O": "1 Ge at 1.89 Å, 1 Mn at 1.95 Å and 1 Pt at 1.99 Å"}, "shortest_distances_of_other_pairs_Å": {"Pt–Ge": 2.83, "Mn–Pt": 3.52, "Mn–Ge": 3.52}, "lowest_mixture_of_other_formulas": [{"formula": "MnGeO4", "space_group": "Cmmm", "share_of_atoms": 0.667, "formation_energy_eV_per_atom": -1.877, "structure_is_by_analogy": true}, {"formula": "PtO2", "space_group": "Pnnm", "share_of_atoms": 0.333, "formation_energy_eV_per_atom": -0.724, "structure_is_from": "the Materials Project"}], "energy_above_that_mixture_meV_per_atom": 117}, "structure": {"cell": {"a": 4.908, "c": 8.363}, "sites": [["Mn", "2b", 0, 0, 0], ["Pt", "2c", "1/3", "2/3", 0.25], ["Ge", "2d", "2/3", "1/3", 0.25], ["O", "12i", 0.0167, 0.3438, 0.6247]], "relaxed_in": "r²SCAN+U (U = 1.7 eV on Mn)", "before_relaxation": {"source": "a calculated one from the Alexandria database", "space_group": "P-31c", "cell": {"a": 5.069, "c": 8.794}, "sites": [["Mn", "2b", 0, 0, 0], ["Pt", "2c", "1/3", "2/3", 0.25], ["Ge", "2d", "2/3", "1/3", 0.25], ["O", "12i", 0.0114, 0.3555, 0.6305]]}}, "notes_on_the_results": {"notes": ["Through its 6 O, Mn shares corners with 6 Pt and 6 Ge. Through its 6 O, Pt shares edges with 3 Ge, and corners with 6 Mn. Through its 6 O, Ge shares edges with 3 Pt, and corners with 6 Mn.", "The formation energy is relative to Mn's fitted energy, fcc Pt, diamond Ge and O₂'s fitted energy.", "The magnetic order is undecided, since the lowest states are too close to rank with confidence.", "The gap depends on the order: in r²SCAN+U and on the same k-points, another state, with opposed spins and no net moment, has a gap of 0.38 eV.", "Occupations of the d shells' natural orbitals, out of 1 for each spin, with U = 1.7 eV on Mn: Mn, majority 0.99 × 3, 0.51 × 2 and minority 0.27 × 2, 0.14, 0.11 × 2.", "The electrons with a U may settle in several states, and this is the lowest that a search found in this cell.", "The band gap is indirect, from a point near k = (0.6, −0.3, 0.29) to a point near k = (0.31, 0.28, 0.44). At their nearest, the two edges' k-points lie 0.20 Å⁻¹ apart. Both edges of the gap belong to the majority spin. The least direct gap within one spin lies at a point near k = (0.59, −0.3, 0.48). Here k is in the reciprocal axes of the conventional cell.", "Spin–orbit coupling changes the gap by at most a third, and on average narrows the direct gaps by under a third of the least one, so the bands are taken not to be inverted by it."]}, "run_times": {"relaxation_and_ground_state": ["The learned potential PET-OMat, first guess at the structure, which DFT may not use (18 atoms): 8 s on 4 vCPUs (AMD EPYC).", "r²SCAN+U single point, 17 runs (18 atoms): from 9 s (48 k-points, spin-polarised, light settings) to 32 s (196 k-points, spin-polarised, light settings) on 4 vCPUs (AMD EPYC), summing to 5.5 min.", "r²SCAN+U single point, 11 runs (spin-polarised): from 10 s (18 atoms, 196 k-points, light settings) to 56 s (72 atoms, 48 k-points, light settings) on 16 vCPUs (AMD EPYC), summing to 5.2 min.", "r²SCAN+U search for the lowest filling of the orbitals, 2 runs (18 atoms, 18 k-points, spin-polarised, light settings): 13 to 14 s each on 4 vCPUs (AMD EPYC).", "r²SCAN+U relaxation, 2 runs (18 atoms, spin-polarised): 16 s (144 k-points, 5 steps) and 31 s (320 k-points, 9 steps) on 16 vCPUs (AMD EPYC).", "r²SCAN+U single point with band energies, 4 runs (18 atoms, spin-polarised): from 12 s (196 k-points, bands at 18 k-points) to 26 s (600 k-points, bands at 154 k-points) on 16 vCPUs (AMD EPYC), summing to 77 s.", "r²SCAN+U+SOC single point with band energies, 2 runs (18 atoms, 196 k-points): 14 s (bands at 18 k-points) and 30 s (with a search for the band edges over many further k-points) on 16 vCPUs (AMD EPYC).", "Together these used 2.5 vCPU-hours."]}}